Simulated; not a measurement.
{"formula": "Y3Ag3Ga8", "space_group": "Immm", "property": "plasma frequency and Fermi velocity", "method": {"name": "r²SCAN", "program": "The DFT code and BoltzTraP2 26.3.1", "known_error": "In our tests on 28 metals, its plasma frequencies missed the measured ones by 13% in the median and were mostly too high, most of all in the magnets Fe and FeSn, at 1.7 and 2.6 times the measured."}, "notes": ["BoltzTraP2 interpolated the bands from 2392 irreducible k-points. The sums over the Fermi surface are at 300 K, without spin–orbit coupling. The plasma frequency is Drude's, unscreened. All electrons are taken to have one mean free path λ, which isn't calculated. Correlations that make electrons heavier are left out."], "structure": {"cell": {"a": 4.278, "b": 9.511, "c": 12.927}, "sites": [["Y", "2a", 0, 0, 0], ["Y", "4i", 0, 0, 0.3011], ["Ag", "2d", 0.5, 0, 0.5], ["Ag", "4h", 0, 0.1977, 0.5], ["Ga", "8l", 0, 0.2808, 0.143], ["Ga", "8l", 0, 0.3692, 0.3407]], "relaxed_in": "r²SCAN", "starting_structure": "a calculated one from the Materials Project"}, "values": {"plasma_frequency_eV": 2.99, "rms_fermi_velocity_1e5_m_per_s": 5.67, "resistivity_times_mean_free_path_1e-16_ohm_m2": 33.5, "lowest_plasma_frequency_eV": 2.29, "highest_plasma_frequency_eV": 3.36, "resistivity_times_mean_free_path_along_best_axis_1e-16_ohm_m2": 28.3, "resistivity_times_mean_free_path_along_worst_axis_1e-16_ohm_m2": 49.3}, "ground_state": {"method": "r²SCAN", "program": "dft", "energy_above_hull_meV_per_atom": 1, "magnetic_order": "none"}, "notes_on_the_results": {"notes": ["The plasma frequency is 3.36 eV along a, 3.20 along c and 2.29 along b, with a root mean square of 2.99. On their own k-mesh, these sums have 0.20 states per eV and atom at the Fermi level.", "The resistivity times λ is 28.3 × 10⁻¹⁶ Ω m² along a, 29.4 along c and 49.3 along b, with a harmonic mean of 33.5."]}, "run_times": {"this_property": ["r²SCAN single point with band energies, 10 runs (14 atoms, 160 k-points): from 11 s (bands at 54 k-points) to 2.4 min (bands at 1,196 k-points) on 16 vCPUs (AMD EPYC), summing to 6.2 min.", "BoltzTraP2, band interpolation and Boltzmann transport, 5 runs (14 atoms, 5 bands): from 3 s (54 irreducible k-points) to 26 s (2,392 irreducible k-points) on 4 vCPUs (AMD EPYC), summing to 41 s.", "Together these used 1.7 vCPU-hours."]}}